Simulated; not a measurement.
{"formula": "Rb3InSb2", "space_group": "Ibam", "property": "Mössbauer parameters", "of": {"nucleus": "121Sb"}, "method": {"name": "r²SCAN+rVV10", "program": "dft", "known_error": "In our tests its isomer shifts missed 16 measured ones by 0.5 mm/s on average, and its quadrupole couplings missed 83 measured ones of various elements, three of them Sb's, by 10% in the median."}, "notes": ["The parameters are for atoms at rest. Velocities are for the γ ray of 37.13 keV. The coupling is eQVzz, for the ground level's tabulated quadrupole moment Q of −543 mb (Stone, IAEA, INDC(NDS)-0833, 2021).", "The isomer shift is against InSb, from the density at the nucleus by a straight line that is fitted to the measured shifts of 16 sites. In our tests that line put InSb itself at +0.47 mm/s, and not at zero. How well it ranks similar crystals hasn't been tested.", "Spin–orbit coupling is left out, which can move the gradients at and beside In and Sb. In our tests it moved some heavy elements' by next to nothing, and Bi's in Bi₂Se₃ by over half.", "The remaining notes are on the crystal's structure and ground state.", "Without spin–orbit coupling, a narrow gap in r²SCAN+rVV10 of a compound of Sb, Te, Hg or Tl can be too wide as well as too narrow."], "values": {"sites": {"Sb": {"isomer_shift_mm_per_s": 0.42, "quadrupole_coupling_mm_per_s": 11.21, "Vzz_1e21_V_per_m2": -25.6, "asymmetry": 0.19, "Vzz_axis": "at 88° to its shortest bond (to In)"}}}, "structure": {"cell": {"a": 8.617, "b": 15.709, "c": 7.529}, "sites": [["Rb", "4a", 0, 0, 0.25], ["Rb", "8j", 0.2081, 0.3264, 0], ["In", "4b", 0.5, 0, 0.25], ["Sb", "8j", 0.1881, 0.5978, 0]], "relaxed_in": "r²SCAN+rVV10", "starting_structure": "a calculated one, made by putting other elements into a structure from the Materials Project or the Crystallography Open Database and relaxing it with the learned potential PET-OMat"}, "ground_state": {"method": "r²SCAN+rVV10", "program": "dft", "energy_above_hull_meV_per_atom": 0, "magnetic_order": "none"}, "notes_on_the_results": {"notes": ["By Löwdin's projections, Sb's valence shell holds 1.66 s and 4.23 p electrons, of which the p orbital along the axis of Vzz holds 1.67 electrons, and the two across it 1.28 each on average. These counts move charge from anions to cations, so they compare only between sites with like neighbours, and to about 0.03 electron. In our tests such counts followed large changes of a gradient, but not always those of about 10%. In a few test crystals an s electron was worth about −19 mm/s of shift, and a p electron +1."]}, "run_times": {"this_property": ["r²SCAN+rVV10 single point with electric field gradients (12 atoms, 75 k-points): 52 s on 4 vCPUs (Intel Xeon).", "r²SCAN+rVV10 single point (12 atoms, 75 k-points): 38 s on 4 vCPUs (AMD EPYC).", "Together these used 6.0 vCPU-minutes."]}}